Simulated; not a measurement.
{"formula": "Zn8GaAl6", "space_group": "P-3", "property": "electric field gradients and quadrupole couplings", "method": {"name": "r²SCAN", "program": "dft", "known_error": "In our tests on 74 crystals, 83 quadrupole couplings of various elements lay typically 10% from the measured ones, and within 25% four times in five, though small ones can be far off."}, "notes": ["The gradients are for atoms at rest. Vzz is the tensor's principal value of largest size. A coupling is the size of eQVzz/h, for the isotope's tabulated quadrupole moment Q (Stone, IAEA, INDC(NDS)-0833, 2021). A site's number counts its element's sites in the structure's order."], "caution": "Some of these results are doubtful; see the notes after them.", "values": {"sites": {"Zn1": {"Vzz_1e21_V_per_m2": 1.18, "asymmetry": 0.0, "isotope": "67Zn", "quadrupole_coupling_size_MHz": 3.48, "highest_NQR_line_MHz": 1.04}, "Zn2": {"Vzz_1e21_V_per_m2": 2.48, "asymmetry": 0.85, "isotope": "67Zn", "quadrupole_coupling_size_MHz": 7.32, "highest_NQR_line_MHz": 1.99}, "Ga": {"Vzz_1e21_V_per_m2": 6.42, "asymmetry": 0.0, "isotope": "69Ga", "quadrupole_coupling_size_MHz": 26.5, "highest_NQR_line_MHz": 13.3}, "Al": {"Vzz_1e21_V_per_m2": -1.18, "asymmetry": 0.62, "Vzz_axis": "towards a neighbouring Zn", "isotope": "27Al", "quadrupole_coupling_size_MHz": 4.18, "highest_NQR_line_MHz": 1.18}}}, "structure": {"cell": {"a": 7.539, "c": 4.902}, "sites": [["Zn", "2d", "1/3", "2/3", 0.3773], ["Zn", "6g", 0.0058, 0.3258, 0.5817], ["Ga", "1a", 0, 0, 0], ["Al", "6g", 0.1343, 0.6991, 0.9212]], "relaxed_in": "r²SCAN", "starting_structure": "a calculated one from the Alexandria database"}, "ground_state": {"method": "r²SCAN", "program": "dft", "energy_above_hull_meV_per_atom": 120, "magnetic_order": "none"}, "notes_on_the_results": {"notes": ["At Al, a coarser mesh of k-points changes the gradient by 5%.", "By Löwdin's projections, Al's p orbital along the axis of Vzz holds 0.96 electrons, and the two across it 0.82 each on average. These counts move charge from anions to cations, so they compare only between sites with like neighbours, and to about 0.03 electron. In our tests an imbalance of under 0.2 electron followed the gradient poorly.", "At Zn1, Zn2 and Ga, a coarser mesh of k-points may change the gradient by up to a quarter, or by 0.04 × 10²¹ V/m² where it is small.", "Where the asymmetry is near 1, Vzz's sign and axis say little."]}, "run_times": {"this_property": ["r²SCAN single point with electric field gradients, 2 runs (15 atoms): 14 s (384 k-points) and 25 s (975 k-points) on 16 vCPUs (Intel Xeon).", "r²SCAN single point (15 atoms, 384 k-points): 22 s on 16 vCPUs (Intel Xeon).", "Together these used 16 vCPU-minutes."]}}